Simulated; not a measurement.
{"formula": "Ca2CoIrO6", "space_group": "P-1", "property": "magnetic ground state among collinear orders", "method": {"name": "r²SCAN+U (U = 2.3 eV on Co)", "program": "dft", "known_error": "On oxides and halides with a U in our tests, it told rightly whether a magnet has a net moment or is an antiferromagnet in 158 of 184, missed measured ordered moments by 0.3 μB on average, and gave an order to 10 of 11 that really have none. Its competing phases and elements may have used any of our builds. Put on one zero, their energies agreed within 0.13 meV per atom in nine of ten, but about one magnetic run in fifty ended in another state."}, "notes": ["The moments are spins alone, and a site's is that within a sphere whose radius is about 0.4 of its atom's shortest bond. That holds only a third to three quarters of a 4d or 5d ion's spin.", "A label such as O2 counts that element's sites, in the structure's order.", "The values with spin–orbit coupling rest on a further run, with no atom moved and the spins started along c. All the others leave it out.", "The crystal's structure is within 0.1 Å of space group C2/m.", "With spin–orbit coupling a gap in r²SCAN+U is usually too narrow, so it needn't be nearer the real one than the gap without.", "The magnetic orders were compared without spin–orbit coupling, which is strong on Ir, and can change which is lowest.", "With a U, an order of the d orbitals can distort a crystal far more than it really does."], "caution": "Some of these results are doubtful; see the notes after them.", "values": {"magnetic_order": "antiferromagnetic", "kind_of_order_is_decided_in_this_method": true, "net_moment_μB_per_formula_unit": 0.0, "site_moments_μB": {"Co": [2.57, -2.57], "Ir": [1.1, -1.1], "O2": [0.14, -0.14], "O1": [0.19, -0.19], "O3": [0.12, -0.12]}, "with_spin_orbit": {"sizes_of_spin_moments_μB": {"Co": 2.57, "Ir": 1.03, "O": 0.14}}, "without_it_on_the_same_k_points": {"sizes_of_spin_moments_μB": {"Co": 2.57, "Ir": 1.1, "O": 0.15}}, "list_of_orders": [{"order": "the ground state's order (spins opposed in all of the Co–Ir pairs at 3.86 Å, half at 3.88 Å, 2/3 of the Co–Co pairs at 5.45 Å and half at 5.48 Å)", "energy_meV_per_magnetic_atom": -41}, {"order": "spins opposed in none of the Co–Ir pairs at 3.86 Å, half at 3.88 Å, 2/3 of the Co–Co pairs at 5.45 Å and half at 5.48 Å", "energy_meV_per_magnetic_atom": -27}, {"order": "spins opposed in half of the Co–Ir pairs at 3.86 Å, half at 3.88 Å, 2/3 of the Co–Co pairs at 5.45 Å and half at 5.48 Å", "energy_meV_per_magnetic_atom": -26}, {"order": "parallel spins", "energy_meV_per_magnetic_atom": 0}, {"order": "Co opposed to Ir (spins opposed in all of the Co–Ir pairs at 3.86 Å, all at 3.88 Å, none of the Co–Co pairs at 5.45 Å and none at 5.48 Å)", "energy_meV_per_magnetic_atom": 0.6}]}, "structure": {"cell": {"a": 5.422, "b": 5.446, "c": 5.488, "alpha": 90.52, "beta": 119.33, "gamma": 119.76}, "sites": [["Ca", "2i", 0.4819, 0.2475, 0.7315], ["Co", "1a", 0, 0, 0], ["Ir", "1g", 0, 0.5, 0.5], ["O", "2i", 0.0086, 0.8002, 0.3152], ["O", "2i", 0.1051, 0.7426, 0.8406], ["O", "2i", 0.4862, 0.6859, 0.6819]], "relaxed_in": "r²SCAN+U (U = 2.3 eV on Co)", "starting_structure": "a calculated one from the Alexandria database"}, "ground_state": {"method": "r²SCAN+U", "program": "dft", "energy_above_hull_meV_per_atom": 33}, "notes_on_the_results": {"notes": ["By their coarse meshes of k-points, the list's energies can be several meV off.", "The crystal's relaxation began in space group C2/m with 10 atoms in the primitive cell, and didn't keep that symmetry.", "Another structure of this formula, one from the Materials Project in space group P2_1/c, lies 26 meV per atom below the crystal.", "Spins are opposed in all of the Co–Ir pairs at 3.85 Å and in half at 3.88 Å. The spins form alternating (011) layers, 2.7 Å apart. The pairs that O bridges at over 140° are Co–O–Ir at 3.85 Å (148°), all opposed; and Co–O–Ir at 3.88 Å (153 to 156°), half opposed.", "This is the lowest state found from ten collinear starts. The list's distances and energies, per Co or Ir atom, are from rougher runs with fewer k-points, on the structure relaxed from parallel spins. With the two compared states relaxed and with the full k-points, this state lies 48 meV per Co or Ir atom below parallel spins. The list leaves out further states, from −18.0 up. In the list, the state at 0 is a metal.", "The electrons with a U may settle in several states, and this is the lowest that a search found in this cell. The orbitals with a U have less symmetry than the starting structure, and the atoms were free to follow.", "The crystal has moments on Ir, which has no U, and in our tests on such compounds the gap in r²SCAN+U was typically a third of HSE06's."]}}